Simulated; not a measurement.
{"material": "amorphous WO₃", "defect": "holes trapped by the film itself, singly and as a closed-shell pair", "method": "These results are calculated by density functional theory, in the hybrid HSE06 unless a key names another functional. The film is modelled by 6 periodic cells, with no surface, which were chosen from 7 for a low energy and a wide gap. First the learned potential PET-MAD-S 1.6 quenched them from the melt at about 70 K/ps, with springs to keep hot anions from pairing. r²SCAN then aged each by keeping whichever of over 100 local disturbances lowered it, and r²SCAN+rVV10 relaxed it to zero stress. Plain r²SCAN then relaxed its atoms once more. Each site is one cell, with the deepest trap that was found in it at each charge. A pair can lie elsewhere than a single carrier, or switch several bonds, so U needn't be one trap's. Our plane-wave PAW DFT code relaxed each charge at fixed volume and spin, first in r²SCAN (500 eV) from distorted starts and from the neighbouring charges' structures, and then in HSE06 (450 eV) from the best of those, at Γ. Spin–orbit coupling and zero-point motion are left out. Charged cells have Kumagai and Oba's correction, and vertical levels that of Gake et al., both in our own code, with the film's dielectric constants from perturbation theory in r²SCAN, at Γ in one to three of its cells.", "known_error": "In our tests, mostly on vacancies, H and main-group guests in oxides and nitrides, a site's thermodynamic level in HSE06 moved by 0.05 eV in VASP at the same structures (root mean square), by 0.2 in a cell four times as large, and by 0.2 with 60% more starts, which moved a mean of six sites by 0.1. Most hardly moved, and a few by 1 eV or more. Those starts moved HSE06's vertical levels by 0.4 eV, and formation energies in both HSE06 and r²SCAN by 0.2, apart from two sites in Si₃N₄. Where we compared them, HSE06's gaps of such cells lay from about 1.5 eV under measured ones (SiO₂ and AlN) to about 1 over (Nb₂O₅), so whether a level near an edge is in a real film's gap isn't settled.", "check_against_measurements": "In HSE06, eleven vertical levels in amorphous oxides were 0.9 eV from measured absorption, photoemission and detrapping energies (root mean square), which misses our bar of 0.6, though an absorption also has the attraction that these leave out. The error in a change was 1.2 eV, against 2.1 for predicting none. HSE06's thermodynamic levels in two silicate glasses failed against redox potentials in melts: under 80% of pairs were in order, and changes were worse than predicting none. A melt compensates each charge and these cells don't, and the errors follow the defect's charge, by about 1 eV for each unit.", "definitions": "A level is the Fermi level at which two relaxed charges are equal in energy, whatever barrier lies between them. A vertical level keeps the atoms of its first charge, and has no attraction between electron and hole. Each method's edges are its own highest filled and lowest empty levels of the same cell with nothing added. They can be tail states, and they and the film's own traps can lie on the miscoordinated atoms that a fast quench leaves. U is the level at which a charge gains an electron less that at which it loses one. A carrier counts as spread if under about half of it lies in a sphere of 15 atoms' volume. So small a cell can't hold a shallow, hydrogen-like state. A state with no unpaired electron is spin-restricted. Each method has its own state of each charge, which is the lowest that it found, except that one with a spread carrier has to be 0.7 eV lower to count. Charges that weren't tried can be lower, as the film itself can trap further carriers. A bond is any contact within 0.45 Å of the covalent radii's sum that no third atom bridges at over 80°. An atom's spin or share is that in its Voronoi cell.", "charges_tried": ["+2", "+1", "0"], "site": "2 of 6", "the_host_cells_atoms_by_number_of_bonds_in_r2scan": {"O": {"1": 19, "2": 58, "3": 4}, "W": {"5": 15, "6": 12}}, "structure_before_relaxing_made_from_the_r2scan_host": {"lattice_angstrom": [[9.794, -2.125, -1.981], [-2.135, 13.825, -0.435], [-2.049, -0.356, 15.87]], "positions_angstrom": {"O1": [0.78, 3.39, 9.56], "O2": [3.49, 8.09, 4.12], "O3": [7.04, 2.74, 9.49], "O4": [1.78, 6.83, 13.03], "O5": [-0.27, 7.88, 4.5], "O6": [2.2, 2.24, 11.39], "O7": [0.36, 8.74, 12.01], "O8": [5.17, 2.15, 13.73], "O9": [0.74, 8.05, 9.53], "O10": [2.7, 1.98, 8.86], "O11": [0.16, 4.12, 12.23], "O12": [7.6, 4.04, 3.63], "O13": [1.6, 5.73, 10.34], "O14": [3.06, 12.86, 13.17], "O15": [6.7, 0.85, 7.59], "O16": [-3.79, 3.27, 6.78], "O17": [1.76, 8.35, 6.34], "O18": [1.14, 0.55, 2.62], "O19": [4.11, 7.85, 7.88], "O20": [4.82, 11.45, 7.98], "O21": [-0.67, 11.83, 12.25], "O22": [6.52, 8.84, 3.23], "O23": [2.65, 3.65, 4.34], "O24": [5.3, 9.58, 9.91], "O25": [6.31, 9.47, 0.43], "O26": [5.66, 7.58, 5.26], "O27": [7.62, 1.53, 2.69], "O28": [-0.51, 7.17, 7.31], "O29": [4.57, 9.78, -1.5], "O30": [6.61, 11.49, 11.21], "O31": [6.63, 1.05, 11.46], "O32": [2.16, 10.66, 11.9], "O33": [4.09, 12.03, 10.43], "O34": [2.71, 9.66, 9.32], "O35": [6.29, 10.6, 5.08], "O36": [6.04, -1.4, 5.83], "O37": [7.24, 10.96, 8.69], "O38": [0.91, 2.49, 6.71], "O39": [-0.95, 12.37, 6.04], "O40": [4.49, 6.76, 13.22], "O41": [4.12, 0.53, 11.91], "O42": [4.49, 6.75, 10.45], "O43": [-1.43, 12.28, 0.73], "O44": [1.27, 5.13, 7.83], "O45": [3.73, 10.32, 1.22], "O46": [3.11, 4.63, 12.0], "O47": [-1.84, 11.45, 8.54], "O48": [4.05, 9.77, 6.14], "O49": [-1.33, 9.64, 6.51], "O50": [4.67, 7.76, 1.75], "O51": [3.35, -2.22, 14.69], "O52": [6.8, 6.34, 3.0], "O53": [5.23, 2.81, 2.49], "O54": [-1.17, 12.67, 15.07], "O55": [3.34, 6.13, 5.99], "O56": [4.64, 10.45, 12.72], "O57": [8.07, -0.23, 9.7], "O58": [1.12, 7.19, -2.17], "O59": [-1.34, 3.92, 7.62], "O60": [4.84, 0.87, 9.53], "O61": [8.77, 12.58, -2.27], "O62": [6.22, 11.8, -0.82], "O63": [7.95, -0.48, 4.18], "O64": [2.14, -0.45, 10.26], "O65": [5.45, 3.62, 5.12], "O66": [0.21, 10.73, 9.99], "O67": [8.89, 9.77, 1.45], "O68": [9.02, -2.04, 2.27], "O69": [4.41, 5.65, 3.75], "O70": [6.64, -0.77, 1.62], "O71": [-0.5, 9.56, 14.3], "O72": [-0.48, 2.97, 0.3], "O73": [-2.44, 10.33, 10.89], "O74": [-2.66, 11.1, 14.05], "O75": [-1.06, 5.86, 9.65], "O76": [9.3, 0.35, 1.03], "O77": [1.97, 3.11, 1.66], "O78": [3.4, 3.76, 6.96], "O79": [1.06, 7.68, 15.47], "O80": [2.87, 8.23, 11.2], "O81": [6.25, 12.9, 6.28], "W82": [-1.37, 7.89, 5.78], "W83": [4.08, 8.39, 9.59], "W84": [7.8, 10.71, 0.57], "W85": [3.86, 4.46, 5.2], "W86": [0.3, 6.44, 8.84], "W87": [5.02, 11.34, 6.17], "W88": [3.14, 0.95, 10.46], "W89": [7.45, 0.43, 5.83], "W90": [0.37, 7.89, 13.74], "W91": [-0.54, 11.38, 13.96], "W92": [6.66, 1.11, 9.43], "W93": [7.64, 9.24, 4.65], "W94": [8.11, -0.36, 2.34], "W95": [3.12, 11.07, 13.69], "W96": [0.65, 2.07, 1.54], "W97": [-1.53, 11.64, 10.33], "W98": [1.44, 4.02, 11.14], "W99": [1.84, 3.31, 7.85], "W100": [6.46, 2.58, 3.63], "W101": [1.38, 9.58, 10.7], "W102": [4.5, 9.05, 0.44], "W103": [3.37, 8.0, 5.96], "W104": [5.62, 11.82, 9.71], "W105": [3.34, 6.47, 12.02], "W106": [5.26, 7.28, 3.53], "W107": [-3.26, 12.57, 14.91], "W108": [5.8, 0.74, 13.03]}}, "gap_in_hse06_ev": 3.94, "gap_in_r2scan_ev": 2.89, "levels": [{"charges": "+2/+1", "above_valence_edge_in_hse06_ev": 1.87, "below_conduction_edge_in_hse06_ev": 2.07, "above_valence_edge_in_r2scan_ev": 0.96}, {"charges": "+1/0", "above_valence_edge_in_hse06_ev": 1.04, "below_conduction_edge_in_hse06_ev": 2.89, "above_valence_edge_in_r2scan_ev": 0.35}, {"charges": "+2/0", "above_valence_edge_in_hse06_ev": 1.46, "below_conduction_edge_in_hse06_ev": 2.48, "above_valence_edge_in_r2scan_ev": 0.66}], "vertical_levels": [{"from_charge": "+1", "to_charge": "0", "above_valence_edge_in_hse06_ev": 2.84, "below_conduction_edge_in_hse06_ev": 1.09}], "u_by_charge_in_hse06_ev": {"+1": -0.83}, "states_in_hse06": [{"charge": "+2", "unpaired_electrons": 0, "carriers": "bound", "lowest_of_the_charges_tried_at_fermi_levels": "below 1.46 eV", "correction_included_in_hse06_ev": 0.13, "new_bonds_between_anions": ["O22–O52 at 1.43 Å"], "trapped_pairs": [{"what": "two holes, in a new bond", "mainly_on": [{"atom": "O22", "bonds": "O at 1.43, W at 2.14, W at 2.14 Å"}, {"atom": "O52", "bonds": "O at 1.43, W at 2.08, W at 2.16 Å"}]}], "other_minima": [{"uncorrected_energy_over_this_in_hse06_ev": 0.24, "unpaired_electrons": 0}], "unpaired_electrons_tried_in_either_method": [0], "starts": {"HSE06": 2, "r²SCAN": 11}, "largest_force_ev_per_angstrom": 0.038, "relaxed_positions_of_atoms_that_moved_over_0.15_angstrom": {"O2": [3.32, 8.02, 4.18], "O3": [6.88, 2.65, 9.29], "O5": [-0.22, 7.94, 4.68], "O8": [5.25, 2.24, 13.57], "O12": [7.29, 4.34, 3.45], "O15": [6.67, 0.64, 7.49], "O17": [1.74, 8.32, 6.55], "O18": [1.18, 0.73, 2.56], "O20": [5.03, 11.29, 7.77], "O22": [6.84, 8.21, 3.08], "O23": [2.58, 3.79, 4.33], "O25": [6.33, 9.66, 0.51], "O26": [5.62, 7.73, 5.18], "O27": [7.68, 1.75, 2.69], "O28": [-0.51, 6.94, 7.29], "O33": [4.0, 11.92, 10.16], "O35": [6.19, 10.33, 4.74], "O36": [6.04, -1.51, 5.7], "O39": [-0.93, 12.08, 6.18], "O43": [-1.43, 12.43, 0.72], "O45": [3.75, 10.53, 1.18], "O49": [-1.41, 9.45, 6.84], "O50": [4.62, 7.98, 1.82], "O52": [6.87, 6.79, 2.98], "O53": [5.12, 2.68, 2.42], "O58": [1.12, 7.27, -2.03], "O60": [4.8, 0.74, 9.45], "O63": [7.93, -0.35, 4.04], "O67": [8.91, 10.02, 1.48], "O68": [9.05, -1.8, 2.19], "O70": [6.72, -0.49, 1.45], "O72": [-0.42, 3.07, 0.2], "O76": [9.37, 0.55, 0.94], "O77": [2.04, 3.25, 1.55], "O79": [1.11, 7.81, 15.52], "O81": [6.29, 12.75, 6.0], "W82": [-1.33, 7.82, 5.92], "W84": [7.85, 10.91, 0.55], "W86": [0.3, 6.36, 8.97], "W87": [5.1, 11.29, 5.96], "W92": [6.59, 1.0, 9.32], "W93": [7.63, 9.07, 4.87], "W94": [8.16, -0.13, 2.22], "W96": [0.73, 2.23, 1.46], "W97": [-1.47, 11.62, 10.49], "W100": [6.36, 2.67, 3.54], "W102": [4.54, 9.26, 0.44], "W103": [3.33, 8.03, 6.1], "W106": [4.95, 7.35, 3.56]}}, {"charge": "+1", "unpaired_electrons": 1, "carriers": "bound", "correction_included_in_hse06_ev": 0.03, "atoms_with_most_spin": [{"atom": "O81", "spin": 0.88, "bonds": "W at 2.04, W at 2.17 Å"}], "other_minima": [{"uncorrected_energy_over_this_in_hse06_ev": 0.13, "unpaired_electrons": 1}, {"uncorrected_energy_over_this_in_hse06_ev": 0.17, "unpaired_electrons": 1}], "unpaired_electrons_tried_in_either_method": [1], "starts": {"HSE06": 6, "r²SCAN": 13}, "largest_force_ev_per_angstrom": 0.027, "relaxed_positions_of_atoms_that_moved_over_0.15_angstrom": {"O15": [6.78, 0.66, 7.57], "O16": [-3.9, 3.28, 6.67], "O26": [5.5, 7.52, 5.31], "O53": [5.32, 2.92, 2.32], "O55": [3.17, 6.1, 5.89], "O59": [-1.56, 4.03, 7.57], "O65": [5.33, 3.59, 4.98], "W89": [7.27, 0.52, 5.73]}}, {"charge": "0", "unpaired_electrons": 0, "lowest_of_the_charges_tried_at_fermi_levels": "above 1.46 eV", "unpaired_electrons_tried_in_either_method": [0], "starts": {"HSE06": 2, "r²SCAN": 3}, "largest_force_ev_per_angstrom": 0.023, "relaxed_positions_of_atoms_that_moved_over_0.15_angstrom": {"O17": [1.76, 8.44, 6.21]}}]}